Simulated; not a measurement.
{"formula": "Cd(HSO4)2", "space_group": "P2_1/c", "property": "electric field gradients and quadrupole couplings", "method": {"name": "r²SCAN+rVV10", "program": "dft", "known_error": "In our tests on 74 crystals, 83 quadrupole couplings of various elements lay typically 10% from the measured ones, and within 25% four times in five, though small ones can be far off."}, "notes": ["The gradients are for atoms at rest. Vzz is the tensor's principal value of largest size. A coupling is the size of eQVzz/h, for the isotope's tabulated quadrupole moment Q (Stone, IAEA, INDC(NDS)-0833, 2021). A site's number counts its element's sites in the structure's order.", "Our tests had no ²H. Where water or a CH₃, NH₃ or NH₄ group turns, a measured coupling is an average, and can be far smaller.", "The remaining notes are on the crystal's structure and ground state.", "The gap in r²SCAN+rVV10 is typically 20 to 30% too narrow, by our tests."], "values": {"sites": {"Cd": {"Vzz_1e21_V_per_m2": 3.4, "asymmetry": 0.65}, "H1": {"Vzz_1e21_V_per_m2": 2.5, "asymmetry": 0.14, "isotope": "2H", "quadrupole_coupling_size_MHz": 0.173, "highest_NQR_line_MHz": 0.136}, "H2": {"Vzz_1e21_V_per_m2": 3.15, "asymmetry": 0.14, "isotope": "2H", "quadrupole_coupling_size_MHz": 0.218, "highest_NQR_line_MHz": 0.171}, "S1": {"Vzz_1e21_V_per_m2": 3.78, "asymmetry": 0.37, "isotope": "33S", "quadrupole_coupling_size_MHz": 6.34, "highest_NQR_line_MHz": 3.25}, "S2": {"Vzz_1e21_V_per_m2": 3.67, "asymmetry": 0.15, "isotope": "33S", "quadrupole_coupling_size_MHz": 6.16, "highest_NQR_line_MHz": 3.09}, "O1": {"Vzz_1e21_V_per_m2": 13.9, "asymmetry": 0.3, "Vzz_axis": "towards a neighbouring S", "isotope": "17O", "quadrupole_coupling_size_MHz": 8.61, "highest_NQR_line_MHz": 2.54}, "O2": {"Vzz_1e21_V_per_m2": 13.4, "asymmetry": 0.2, "Vzz_axis": "towards a neighbouring S", "isotope": "17O", "quadrupole_coupling_size_MHz": 8.28, "highest_NQR_line_MHz": 2.46}, "O3": {"Vzz_1e21_V_per_m2": 15.1, "asymmetry": 0.77, "Vzz_axis": "at 48° to the line to its nearest atom, an H", "isotope": "17O", "quadrupole_coupling_size_MHz": 9.35, "highest_NQR_line_MHz": 2.57}, "O4": {"Vzz_1e21_V_per_m2": 14.0, "asymmetry": 0.24, "Vzz_axis": "towards a neighbouring S", "isotope": "17O", "quadrupole_coupling_size_MHz": 8.65, "highest_NQR_line_MHz": 2.57}, "O5": {"Vzz_1e21_V_per_m2": 15.8, "asymmetry": 0.8, "Vzz_axis": "at 44° to the line to its nearest atom, an H", "isotope": "17O", "quadrupole_coupling_size_MHz": 9.81, "highest_NQR_line_MHz": 2.68}, "O6": {"Vzz_1e21_V_per_m2": 13.4, "asymmetry": 0.23, "Vzz_axis": "towards a neighbouring S", "isotope": "17O", "quadrupole_coupling_size_MHz": 8.27, "highest_NQR_line_MHz": 2.45}, "O7": {"Vzz_1e21_V_per_m2": 13.7, "asymmetry": 0.14, "Vzz_axis": "towards a neighbouring S", "isotope": "17O", "quadrupole_coupling_size_MHz": 8.46, "highest_NQR_line_MHz": 2.53}, "O8": {"Vzz_1e21_V_per_m2": 13.5, "asymmetry": 0.14, "Vzz_axis": "towards a neighbouring S", "isotope": "17O", "quadrupole_coupling_size_MHz": 8.34, "highest_NQR_line_MHz": 2.49}}}, "structure": {"cell": {"a": 5.3, "b": 12.783, "c": 8.598, "beta": 93.39}, "sites": [["Cd", "4e", 0.2066, 0.046, 0.2543], ["H", "4e", 0.0626, 0.2228, 0.8046], ["H", "4e", 0.4443, 0.7274, 0.4342], ["S", "4e", 0.2668, 0.6484, 0.0531], ["S", "4e", 0.2974, 0.0917, 0.8744], ["O", "4e", 0.0296, 0.6717, 0.1285], ["O", "4e", 0.1732, -0.0105, 0.8675], ["O", "4e", 0.1472, 0.1616, 0.7545], ["O", "4e", 0.2484, 0.5462, 0.9805], ["O", "4e", 0.2817, 0.7341, 0.9259], ["O", "4e", 0.2882, 0.1417, 0.0286], ["O", "4e", 0.4443, 0.5866, 0.6742], ["O", "4e", 0.49, 0.6606, 0.1589]], "relaxed_in": "r²SCAN+rVV10", "starting_structure": "a calculated one from the Materials Project"}, "ground_state": {"method": "r²SCAN+rVV10", "program": "dft", "energy_above_hull_meV_per_atom": 0, "magnetic_order": "none"}, "notes_on_the_results": {"notes": ["By Löwdin's projections, O3's p orbital along the axis of Vzz holds 1.38 electrons, and the two across it 1.80 each on average; O4's p orbital along the axis of Vzz holds 1.47 electrons, and the two across it 1.79 each on average; O5's p orbital along the axis of Vzz holds 1.37 electrons, and the two across it 1.79 each on average. These counts move charge from anions to cations, so they compare only between sites with like neighbours, and to about 0.03 electron. In our tests such counts followed large changes of a gradient, but not always those of about 10%."]}, "run_times": {"this_property": ["r²SCAN+rVV10 single point with electric field gradients (52 atoms, 72 k-points): 25 s on 16 vCPUs (AMD EPYC).", "r²SCAN+rVV10 single point (52 atoms, 72 k-points): 33 s on 16 vCPUs (AMD EPYC).", "Together these used 15 vCPU-minutes."]}}